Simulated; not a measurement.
{"material": "Cu(111) on B-ended Ta₂B(001) (CuAl₂ structure)", "family": "metal films on borides", "design": {"metal": "Cu(111)", "substrate": "Ta2B(001):B"}, "interface": "Cu(111) on B-ended Ta₂B(001) (CuAl₂ structure)", "metal_structure": "fcc", "model": "A clean film on a clean face, at 0 K. It is strained to a common cell with at least six of its atoms to a layer, and never to a smaller one or a multiple of that, even where the two lattices match, so it usually meets the face at many different sites. The work of adhesion is the work to part them, or twice the metal's surface energy if that is less. The contact angle follows from it by the Young–Dupré equation.", "method": "r²SCAN+rVV10 with PAW at 450 eV, in the DFT code. The learned potential PET-MAD searched for the face's reconstruction and the film's placing, and DFT relaxed the lowest that it found, with the ceramic's lower half held and the film's outer layers rigid. There is no dipole correction. Each material's crystal and surface energy, and an insulator's band edges, were calculated once beforehand, and aren't among this design's timed runs.", "check_against_measurements": {"summary": "The work of adhesion was compared with published wetting, mostly read at second hand (Samsonov 1973, Passerone 2006 and 2007, and others). Nearly all is of liquid drops, whose works were divided by 0.78, the median ratio of the liquids' measured tensions to the calculated surface energies. On 18 pairs, changes were 1.21 J/m² off, against 1.36 for predicting none. All 18 were calculated to wet fully, though 13 were measured at over 90°, perhaps on oxidised faces. Each value is then twice the metal's surface energy, whatever the substrate. With one disputed pair, Cu on TiB₂, the method is no better than predicting no change. The height is unchecked. Those pairs are all on TiB₂, ZrB₂ and HfB₂, so the other borides are unchecked, as are films of Sb, Bi and compounds.", "properties": {"work of adhesion": {"bar": "missed, with an error in a change of 1.21 J/m² where at most 0.45 was allowed, and 55% of signs right where 80% were needed", "least_change_taken_as_resolved": "1.3 J/m²"}}}, "known_limit": "The work to part is the strained film's, while the metal's surface energy is the unstrained one. The contact angle, the cap on the work of adhesion and any interface energy therefore mix the two, and may be biased where the strain changes the film's area by over 5%, as it does in this cell. The size of that bias wasn't calculated.", "warnings": ["This face's ending names its highest atoms, or an ionic crystal's highest cation, which needn't make up its whole outer plane."], "work_of_adhesion_J_per_m2": 3.71, "work_to_part_J_per_m2": 3.8, "work_to_part_before_sides_relax_J_per_m2": 3.95, "work_to_part_by_PET_MAD_J_per_m2": 3.18, "given_back_as_sides_relax_J_per_m2": {"film": 0.09, "ceramic": 0.06}, "contact_angle_degrees": 0, "metal_surface_energy_J_per_m2": 1.85, "ceramic_surface_energy_mean_of_both_faces_J_per_m2": 3.34, "first_layer_above_highest_ceramic_atom_angstrom": 1.67, "first_layer_to_nearest_ceramic_atom": {"Cu–Ta": {"least_angstrom": 2.6, "mean_angstrom": 2.7, "film_atoms": 20, "film_atoms_near_the_least": 20, "near_means_within_angstrom": 0.35}, "Cu–B": {"least_angstrom": 2.06, "mean_angstrom": 2.28, "film_atoms": 20, "film_atoms_near_the_least": 14, "near_means_within_angstrom": 0.35}}, "in_the_top_angstrom_of_a_cell_of_the_bare_face": "2 B and 4 Ta", "area_angstrom2": 100.1, "film_principal_strains": [-0.0269, -0.0636], "angle_as_laid_between_film_shortest_in_plane_bond_and_face_shortest_repeat_degrees": 14.0, "k_mesh": [3, 2, 1], "crystals": ["Ta₂B is indexed in I4/mcm, with a = 5.775 Å, c = 4.853 Å, as DFT relaxed it. It started from the Crystallography Open Database's entry 1511330, which PET-MAD relaxed first."], "structure_relaxed_by_PET_MAD": {"cell_angstrom": [[5.775, 5.775, 0.0], [-11.55, 5.775, 0.0], [0.0, 0.0, 27.044]], "elements": ["Ta", "Ta", "Ta", "Ta", "Ta", "Ta", "Ta", "Ta", "Ta", "Ta", "Ta", "Ta", "B", "B", "B", "B", "B", "B", "Ta", "Ta", "Ta", "Ta", "Ta", "Ta", "Ta", "Ta", "Ta", "Ta", "Ta", "Ta", "B", "B", "B", "B", "B", "B", "Ta", "Ta", "Ta", "Ta", "Ta", "Ta", "Ta", "Ta", "Ta", "Ta", "Ta", "Ta", "B", "B", "B", "B", "B", "B", "Ta", "Ta", "Ta", "Ta", "Ta", "Ta", "Ta", "Ta", "Ta", "Ta", "Ta", "Ta", "B", "B", "B", "B", "B", "B", "Cu", "Cu", "Cu", "Cu", "Cu", "Cu", "Cu", "Cu", "Cu", "Cu", "Cu", "Cu", "Cu", "Cu", "Cu", "Cu", "Cu", "Cu", "Cu", "Cu", "Cu", "Cu", "Cu", "Cu", "Cu", "Cu", "Cu", "Cu", "Cu", "Cu", "Cu", "Cu", "Cu", "Cu", "Cu", "Cu", "Cu", "Cu", "Cu", "Cu", "Cu", "Cu", "Cu", "Cu", "Cu", "Cu", "Cu", "Cu", "Cu", "Cu", "Cu", "Cu", "Cu", "Cu", "Cu", "Cu", "Cu", "Cu", "Cu", "Cu", "Cu", "Cu", "Cu", "Cu", "Cu", "Cu", "Cu", "Cu", "Cu", "Cu", "Cu", "Cu", "Cu", "Cu", "Cu", "Cu", "Cu", "Cu", "Cu", "Cu"], "positions_angstrom": [[-0.946, 7.709, 5.5], [-6.721, 7.709, 5.5], [-0.946, 1.934, 5.5], [-4.828, 9.617, 5.5], [0.947, 3.842, 5.5], [-4.828, 3.842, 5.5], [-3.841, 6.723, 5.5], [-9.616, 6.723, 5.5], [1.934, 6.723, 5.5], [-7.709, 4.83, 5.501], [3.841, 4.83, 5.501], [-1.934, 4.83, 5.501], [-2.887, 8.663, 6.632], [2.888, 2.888, 6.632], [-2.887, 2.888, 6.632], [-5.775, 5.776, 6.638], [0.0, 0.001, 6.638], [0.0, 5.776, 6.638], [-3.855, 10.583, 7.89], [1.92, 4.808, 7.89], [-3.855, 4.808, 7.89], [-6.743, 3.856, 7.889], [-6.743, 9.631, 7.889], [-0.968, 3.856, 7.889], [-1.92, 6.743, 7.889], [-7.695, 6.743, 7.889], [-1.92, 0.968, 7.889], [-4.807, 7.696, 7.89], [0.968, 1.92, 7.89], [0.968, 7.696, 7.89], [-5.775, 5.775, 9.082], [0.0, 0.0, 9.082], [-0.0, 5.775, 9.082], [-2.888, 8.663, 9.082], [2.888, 2.888, 9.082], [-2.888, 2.888, 9.082], [-0.974, 7.691, 10.342], [-6.755, 7.692, 10.352], [-0.974, 1.909, 10.353], [-4.801, 9.636, 10.345], [0.972, 3.863, 10.345], [-4.798, 3.867, 10.364], [-3.869, 6.744, 10.345], [-9.631, 6.758, 10.348], [1.911, 6.747, 10.345], [-7.692, 4.798, 10.347], [3.87, 4.808, 10.348], [-1.92, 4.798, 10.345], [-2.9, 8.641, 11.654], [-8.647, 8.699, 11.672], [-2.899, 2.871, 11.676], [-5.796, 5.762, 11.679], [0.035, 0.015, 11.675], [-0.017, 5.764, 11.654], [-3.825, 10.569, 12.77], [1.911, 4.841, 12.768], [-3.896, 4.772, 12.853], [-6.772, 3.842, 12.785], [-6.723, 9.665, 12.786], [-0.989, 3.847, 12.778], [-1.941, 6.719, 12.75], [-7.695, 6.792, 12.808], [-1.87, 0.975, 12.813], [-4.817, 7.67, 12.78], [1.003, 1.94, 12.787], [0.959, 7.669, 12.784], [-5.824, 5.752, 13.526], [0.072, 0.026, 13.54], [-0.029, 5.751, 13.516], [-2.911, 8.626, 13.518], [2.918, 2.956, 13.537], [-2.904, 2.848, 13.522], [-0.728, 7.9, 15.008], [-1.309, 5.568, 15.177], [-2.451, 9.646, 15.252], [-3.06, 7.318, 15.176], [2.208, 10.829, 15.44], [1.59, 8.532, 15.247], [-4.762, 9.115, 15.048], [-5.348, 6.744, 15.294], [-0.089, 10.211, 15.237], [-6.503, 10.82, 15.297], [-7.039, 8.416, 15.132], [-1.871, 11.867, 15.327], [-8.306, 12.522, 15.346], [-8.728, 10.19, 15.217], [-3.58, 13.67, 15.292], [-4.211, 11.451, 15.225], [-10.528, 11.951, 15.239], [-11.064, 9.64, 15.04], [-5.985, 13.136, 15.144], [-7.654, 14.822, 15.288], [0.265, 8.893, 17.321], [-0.309, 6.594, 17.314], [-1.458, 10.611, 17.397], [-2.034, 8.318, 17.318], [-2.594, 6.032, 17.4], [2.587, 9.469, 17.429], [-3.779, 10.061, 17.32], [-4.346, 7.758, 17.327], [0.842, 11.213, 17.428], [-5.507, 11.798, 17.38], [-6.074, 9.468, 17.304], [-6.663, 7.167, 17.378], [-7.235, 13.516, 17.382], [-7.814, 11.2, 17.396], [-8.381, 8.895, 17.376], [-3.199, 12.364, 17.388], [-9.568, 12.945, 17.399], [-10.118, 10.625, 17.313], [-4.934, 14.104, 17.302], [-12.42, 10.056, 17.323], [1.274, 9.905, 19.488], [0.696, 7.595, 19.488], [-0.459, 11.637, 19.488], [-1.036, 9.327, 19.488], [-1.614, 7.017, 19.488], [-2.191, 4.707, 19.488], [-2.769, 11.06, 19.488], [-3.346, 8.75, 19.488], [-3.924, 6.44, 19.488], [-4.502, 12.792, 19.488], [-5.079, 10.482, 19.488], [-5.656, 8.172, 19.488], [-6.234, 14.525, 19.488], [-6.812, 12.215, 19.488], [-7.389, 9.905, 19.488], [-7.967, 7.595, 19.488], [-8.544, 13.948, 19.488], [-9.122, 11.637, 19.488], [-9.699, 9.327, 19.488], [-11.432, 11.06, 19.488], [-0.651, 7.98, 21.544], [-1.229, 5.67, 21.544], [-2.384, 9.712, 21.544], [-2.961, 7.402, 21.544], [2.236, 10.867, 21.544], [1.659, 8.557, 21.544], [-4.694, 9.135, 21.544], [-5.272, 6.825, 21.544], [-0.074, 10.29, 21.544], [-6.426, 10.867, 21.544], [-7.004, 8.557, 21.544], [-1.806, 12.022, 21.544], [-8.159, 12.6, 21.544], [-8.737, 10.29, 21.544], [-3.539, 13.755, 21.544], [-4.116, 11.445, 21.544], [-10.469, 12.022, 21.544], [-11.047, 9.712, 21.544], [-5.849, 13.178, 21.544], [-7.582, 14.91, 21.544]]}, "structure_relaxed_by_DFT": {"cell_angstrom": [[5.775, 5.775, 0.0], [-11.55, 5.775, 0.0], [0.0, 0.0, 27.044]], "elements": ["Ta", "Ta", "Ta", "Ta", "Ta", "Ta", "Ta", "Ta", "Ta", "Ta", "Ta", "Ta", "B", "B", "B", "B", "B", "B", "Ta", "Ta", "Ta", "Ta", "Ta", "Ta", "Ta", "Ta", "Ta", "Ta", "Ta", "Ta", "B", "B", "B", "B", "B", "B", "Ta", "Ta", "Ta", "Ta", "Ta", "Ta", "Ta", "Ta", "Ta", "Ta", "Ta", "Ta", "B", "B", "B", "B", "B", "B", "Ta", "Ta", "Ta", "Ta", "Ta", "Ta", "Ta", "Ta", "Ta", "Ta", "Ta", "Ta", "B", "B", "B", "B", "B", "B", "Cu", "Cu", "Cu", "Cu", "Cu", "Cu", "Cu", "Cu", "Cu", "Cu", "Cu", "Cu", "Cu", "Cu", "Cu", "Cu", "Cu", "Cu", "Cu", "Cu", "Cu", "Cu", "Cu", "Cu", "Cu", "Cu", "Cu", "Cu", "Cu", "Cu", "Cu", "Cu", "Cu", "Cu", "Cu", "Cu", "Cu", "Cu", "Cu", "Cu", "Cu", "Cu", "Cu", "Cu", "Cu", "Cu", "Cu", "Cu", "Cu", "Cu", "Cu", "Cu", "Cu", "Cu", "Cu", "Cu", "Cu", "Cu", "Cu", "Cu", "Cu", "Cu", "Cu", "Cu", "Cu", "Cu", "Cu", "Cu", "Cu", "Cu", "Cu", "Cu", "Cu", "Cu", "Cu", "Cu", "Cu", "Cu", "Cu", "Cu"], "positions_angstrom": [[-0.946, 7.709, 5.5], [-6.721, 7.709, 5.5], [-0.946, 1.934, 5.5], [-4.828, 9.617, 5.5], [0.947, 3.842, 5.5], [-4.828, 3.842, 5.5], [-3.841, 6.723, 5.5], [-9.616, 6.723, 5.5], [1.934, 6.723, 5.5], [-7.709, 4.83, 5.501], [3.841, 4.83, 5.501], [-1.934, 4.83, 5.501], [-2.887, 8.663, 6.632], [2.888, 2.888, 6.632], [-2.887, 2.888, 6.632], [-5.775, 5.776, 6.638], [0.0, 0.001, 6.638], [0.0, 5.776, 6.638], [-3.855, 10.583, 7.89], [1.92, 4.808, 7.89], [-3.855, 4.808, 7.89], [-6.743, 3.856, 7.889], [-6.743, 9.631, 7.889], [-0.968, 3.856, 7.889], [-1.92, 6.743, 7.889], [-7.695, 6.743, 7.889], [-1.92, 0.968, 7.889], [-4.807, 7.696, 7.89], [0.968, 1.92, 7.89], [0.968, 7.696, 7.89], [-5.775, 5.775, 9.082], [0.0, 0.0, 9.082], [0.0, 5.775, 9.082], [-2.888, 8.663, 9.082], [2.888, 2.888, 9.082], [-2.888, 2.888, 9.082], [-0.969, 7.695, 10.306], [-6.743, 7.694, 10.316], [-0.969, 1.918, 10.318], [-4.812, 9.63, 10.307], [0.966, 3.852, 10.307], [-4.809, 3.856, 10.325], [-3.863, 6.731, 10.312], [-9.622, 6.749, 10.31], [1.919, 6.738, 10.31], [-7.702, 4.807, 10.31], [3.863, 4.818, 10.311], [-1.931, 4.803, 10.311], [-2.905, 8.638, 11.589], [-8.637, 8.701, 11.601], [-2.904, 2.868, 11.601], [-5.8, 5.757, 11.604], [0.037, 0.026, 11.604], [-0.021, 5.762, 11.589], [-3.822, 10.576, 12.722], [1.916, 4.842, 12.719], [-3.894, 4.772, 12.821], [-6.772, 3.83, 12.737], [-6.704, 9.668, 12.739], [-0.988, 3.835, 12.73], [-1.951, 6.711, 12.714], [-7.708, 6.778, 12.769], [-1.884, 0.961, 12.78], [-4.834, 7.672, 12.73], [1.005, 1.959, 12.738], [0.946, 7.673, 12.737], [-5.834, 5.746, 13.485], [0.079, 0.05, 13.492], [-0.031, 5.742, 13.454], [-2.929, 8.626, 13.458], [2.937, 2.963, 13.487], [-2.911, 2.841, 13.481], [-0.726, 7.907, 14.971], [-1.296, 5.571, 15.121], [-2.446, 9.66, 15.172], [-3.066, 7.337, 15.121], [2.225, 10.848, 15.382], [1.59, 8.55, 15.188], [-4.768, 9.138, 14.968], [-5.344, 6.755, 15.24], [-0.073, 10.215, 15.177], [-6.5, 10.83, 15.234], [-7.032, 8.412, 15.062], [-1.863, 11.869, 15.277], [-8.308, 12.535, 15.301], [-8.711, 10.198, 15.146], [-3.575, 13.681, 15.228], [-4.21, 11.474, 15.154], [-10.52, 11.963, 15.161], [-11.048, 9.64, 14.965], [-5.995, 13.149, 15.076], [-7.648, 14.831, 15.236], [0.29, 8.916, 17.273], [-0.285, 6.617, 17.249], [-1.432, 10.63, 17.339], [-2.01, 8.341, 17.252], [-2.57, 6.055, 17.339], [2.611, 9.492, 17.368], [-3.756, 10.084, 17.247], [-4.323, 7.78, 17.264], [0.867, 11.235, 17.366], [-5.487, 11.819, 17.31], [-6.054, 9.487, 17.242], [-6.642, 7.184, 17.322], [-7.216, 13.535, 17.326], [-7.791, 11.22, 17.341], [-8.357, 8.914, 17.305], [-3.177, 12.385, 17.333], [-9.549, 12.968, 17.347], [-10.092, 10.645, 17.239], [-4.912, 14.121, 17.243], [-12.395, 10.077, 17.26], [1.273, 9.901, 19.422], [0.696, 7.591, 19.422], [-0.459, 11.634, 19.422], [-1.037, 9.324, 19.422], [-1.614, 7.014, 19.422], [-2.192, 4.704, 19.422], [-2.769, 11.056, 19.422], [-3.347, 8.746, 19.422], [-3.924, 6.436, 19.422], [-4.502, 12.789, 19.422], [-5.079, 10.479, 19.422], [-5.657, 8.169, 19.422], [-6.234, 14.522, 19.422], [-6.812, 12.211, 19.422], [-7.389, 9.901, 19.422], [-7.967, 7.591, 19.422], [-8.544, 13.944, 19.422], [-9.122, 11.634, 19.422], [-9.699, 9.324, 19.422], [-11.432, 11.056, 19.422], [-0.652, 7.976, 21.478], [-1.229, 5.666, 21.478], [-2.384, 9.709, 21.478], [-2.962, 7.399, 21.478], [2.236, 10.864, 21.478], [1.658, 8.554, 21.478], [-4.694, 9.131, 21.478], [-5.272, 6.821, 21.478], [-0.074, 10.286, 21.478], [-6.427, 10.864, 21.478], [-7.004, 8.554, 21.478], [-1.807, 12.019, 21.478], [-8.159, 12.596, 21.478], [-8.737, 10.286, 21.478], [-3.539, 13.752, 21.478], [-4.117, 11.441, 21.478], [-10.47, 12.019, 21.478], [-11.047, 9.709, 21.478], [-5.849, 13.174, 21.478], [-7.582, 14.906, 21.478]]}, "work_of_adhesion_is_capped": "The calculated work to part is larger than the metal's own work of cohesion, so the work of adhesion is the latter. The work to part is the interface's, and a margin of under about 0.1 J/m² doesn't settle which would break first.", "run_times": ["search of a film's placings with PET-MAD (152 atoms): 100 s on 16 vCPUs (AMD EPYC).", "r²SCAN+rVV10 relaxation of a slab, 5 runs (72 to 152 atoms): 53 to 733 s each on 16 vCPUs (AMD EPYC, Intel Xeon)."]}